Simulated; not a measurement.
{"formula": "NaSn2(PO4)3", "space_group": "R-3c", "property": "point defect", "of": {"defect": "interstitial Na"}, "method": {"name": "DD-RSH-CAM supercell at one k-point, with the atoms held where r²SCAN left them after a search in PBEsol, and corrected for its size", "program": "VASP 6.6.1, with our DFT code for the band gap and the permittivities, and pydefect 0.10.1 for the correction"}, "notes": ["Charges from +1 to −1 were calculated, in a supercell of 108 atoms whose images lie 8.9 Å apart. There, at one mean-value k-point, away from Γ, VASP relaxed seven defect structures with PBEsol, and then, with r²SCAN, the best at each charge that the defect held. A relaxation stops, often at its first step in the second functional, once it is predicted to gain under 4 meV more in the first or 8 meV in the second, and that gain is counted. One that runs out of steps may have up to 50 meV left. The size correction (after Kumagai and Oba) uses a static permittivity of 6.2 to 6.7 by axis.", "VASP then ran DD-RSH-CAM on four of the defect's structures and on the perfect cell, with the atoms held. Those are the states that were stable in r²SCAN or might become so, and the hybrid hasn't tested any other charge. The valence-band top is the perfect cell's highest level, moved by r²SCAN's step from its k-point to the true top, and the gap of 8.3 eV is DD-RSH-CAM's by our DFT code. These values leave out spin–orbit coupling, which hardly changes the ground state's gap. DD-RSH-CAM's share of exact exchange falls from 100% at short range to 38% at long range, which is the inverse of the crystal's electronic permittivity, and is half way between at 0.3 Å.", "The exact exchange is cut off at 7.0 Å, the radius of a sphere of the supercell's volume, but the nearest images lie only 8.9 Å apart. A bond's or an ion's electrons spread over an Å or two, so they partly exchange with their own copies, which lowers the valence band, and can put a level in DD-RSH-CAM too high in the gap by perhaps 0.2 eV.", "Only its likeliest places were calculated, so a lower one may have been missed.", "The remaining notes are on the crystal's structure and ground state.", "The gap in r²SCAN is typically 20 to 30% too narrow, by our tests."], "caution": "Some of these results are doubtful; see the notes after them.", "values": {"stable_charges": null, "transition_levels": null}, "structure": {"cell": {"a": 8.673, "c": 22.231}, "sites": [["Na", "6b", 0, 0, 0], ["Sn", "12c", 0, 0, 0.1452], ["P", "18e", 0.2926, 0, 0.25], ["O", "36f", 0.0182, 0.2053, 0.1929], ["O", "36f", 0.0222, 0.1887, 0.9146]], "relaxed_in": "r²SCAN", "starting_structure": "a calculated one from the Materials Project"}, "ground_state": {"method": "r²SCAN", "program": "our DFT code", "energy_above_hull_meV_per_atom": 0, "magnetic_order": "none"}, "notes_on_the_results": {"notes": ["Its levels in DD-RSH-CAM aren't settled, since the exact exchange reaches too far for a supercell of this shape.", "Counting from the valence-band top, the study from r²SCAN's energies, in HSE06's gap of 5.4 eV, has (+1/0) at 4.01 eV; (0/−1) unsettled at 4.45 eV. That puts (+1/0) 1.36 eV below HSE06's conduction-band bottom. That study's energy at a charge of 0 isn't plain r²SCAN's, whose self-interaction tends to spread a carrier. The trapped electron's energy is taken from its orbital, as calculated in the same structure without that carrier. Not all of that study's levels are settled.", "These further numbers aren't settled. By DD-RSH-CAM's own states, at +1, 0 and −1, (+1/−1) lies 1.52 eV below the conduction-band bottom, and the metastable (+1/0) lies 1.25 eV below the conduction-band bottom.", "Another form of this crystal is 1 meV per atom lower, so this one may be unstable to a distortion that this supercell can't hold."], "on_the_method": {"known_error": "This sort of defect wasn't checked systematically, but donors' levels deeper than 0.1 eV were 0.4 eV from measured ones on average, and anion vacancies' 0.2 eV."}}, "run_times": {"this_property": ["Our DFT code, r²SCAN DFPT permittivity and Born charges with their ground state (36 atoms, 25 k-points, further k-points of its own for the field's response): 22 s on 16 vCPUs (AMD EPYC).", "Our DFT code, RPA@r²SCAN dielectric matrix at one q-point with its ground state (36 atoms, 1 k-point, 2,014 empty bands, 150 eV screening cutoff): 66 s on 16 vCPUs (AMD EPYC).", "Our DFT code, DD-RSH-CAM single point (36 atoms, 16 k-points): 63 s on 16 vCPUs (Intel Xeon).", "Our DFT code, r²SCAN single point (36 atoms, 25 k-points): 17 s on 4 vCPUs (Intel Xeon).", "Our DFT code, HSE06 single point (36 atoms, 16 k-points): 93 s on 16 vCPUs (Intel Xeon).", "Our DFT code, r²SCAN single point with band energies (36 atoms, 50 k-points, bands at 4 k-points): 30 s on 16 vCPUs (Intel Xeon).", "Our DFT code, r²SCAN DFPT Γ-point phonons, permittivity and Born charges with their ground state (36 atoms, 25 k-points, further k-points of its own for the field's response): 47 s on 16 vCPUs (AMD EPYC).", "pydefect, finite-size charge corrections, 14 runs: 2 to 6 s each on 4 vCPUs (AMD EPYC), summing to 44 s.", "Its runs, timed or not, include those on the perfect crystal, and the semilocal search for the defect's structures."]}}